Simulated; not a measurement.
{"formula": "SrHgNiF6", "space_group": "P-31c", "property": "relaxed structure and formation energy", "method": {"name": "r²SCAN+U (U = 2.4 eV on Ni)", "program": "dft", "known_error": "On oxides and halides with a U in our tests, it missed measured formation enthalpies by 0.03 eV per atom and volumes by 1% on average. Its competing phases and elements may have used any of our builds. Put on one zero, their energies agreed within 0.13 meV per atom in nine of ten, but about one magnetic run in fifty ended in another state."}, "notes": ["A learned potential took the relaxation's first steps, and DFT finished it. No distortion of lower symmetry was looked for, except any that an order of spins or orbitals brings, so the crystal may be unstable against one.", "The values with spin–orbit coupling rest on a further run, with no atom moved and the spins started along c. All the others leave it out.", "The hull is built from a list of measured and predicted phases of these elements, in the same method. Most of those were relaxed by a learned potential and then loosely by DFT, which in a few left the potential's cell as it was.", "The energies of the metals with a U, and of O₂, F₂ and Cl₂, each have a shift that is fitted to measured formation enthalpies.", "In our tests on fluorides of Cr and Co, the method favoured the metal's higher valence by about 0.2 eV per metal atom, which bears on the energy above the hull.", "Our list of phases has no other structure of this formula, so none was compared.", "In our tests on five chlorides and bromides, the gap in r²SCAN with a U was up to 1.5 eV too narrow. We have tested no fluoride, whose gap may be several eV too narrow.", "r²SCAN+U can choose the wrong magnetic order, or give one to a crystal that really has none."], "caution": "Some of these results are doubtful; see the notes after them.", "values": {"formation_energy_eV_per_atom": -2.677, "energy_above_hull_meV_per_atom": 53, "band_gap_eV": 3.18, "gap_is_direct": false, "least_direct_gap_eV": 3.26, "density_g_per_cm3": 5.47, "volume_Å3_per_atom": 15.55, "magnetic_order": "ferromagnetic", "kind_of_order_is_decided_in_this_method": false, "net_moment_μB_per_formula_unit": 2.0, "formation_energy_with_spin_orbit_eV_per_atom": -2.67, "band_gap_with_spin_orbit_eV": 3.16, "dimensions_of_bonding": 3, "is_polar": false, "nearest_neighbours_Å": {"Ni–F": 2.01, "Hg–F": 2.3, "Sr–F": 2.44}, "neighbours": {"Sr": "6 F at 2.44 Å [SrF₆ octahedron]", "Hg": "6 F at 2.30 Å [HgF₆ octahedron, angles 75 to 98°]", "Ni": "6 F at 2.01 Å [NiF₆ octahedron]", "F": "1 Ni at 2.01 Å, 1 Hg at 2.30 Å and 1 Sr at 2.44 Å"}, "shortest_distances_of_other_pairs_Å": {"Hg–Ni": 3.27}, "lowest_mixture_of_other_formulas": [{"formula": "HgF2", "space_group": "Fm-3m", "share_of_atoms": 0.333, "formation_energy_eV_per_atom": -1.628, "structure_is_from": "the Materials Project"}, {"formula": "NiF2", "space_group": "P4_2/mnm", "share_of_atoms": 0.333, "formation_energy_eV_per_atom": -2.309, "structure_is_from": "the Materials Project"}, {"formula": "SrF2", "space_group": "Fm-3m", "share_of_atoms": 0.333, "formation_energy_eV_per_atom": -4.254, "structure_is_from": "the Materials Project"}], "energy_above_that_mixture_meV_per_atom": 53}, "structure": {"cell": {"a": 5.66, "c": 10.087}, "sites": [["Sr", "2b", 0, 0, 0], ["Hg", "2c", "1/3", "2/3", 0.25], ["Ni", "2d", "2/3", "1/3", 0.25], ["F", "12i", 0.0395, 0.3715, 0.6384]], "relaxed_in": "r²SCAN+U (U = 2.4 eV on Ni)", "before_relaxation": {"source": "a calculated one from the Alexandria database", "space_group": "P-31c", "cell": {"a": 5.739, "c": 10.153}, "sites": [["Sr", "2b", 0, 0, 0], ["Hg", "2c", "1/3", "2/3", 0.25], ["Ni", "2d", "2/3", "1/3", 0.25], ["F", "12i", 0.0405, 0.3716, 0.638]]}}, "notes_on_the_results": {"notes": ["The lowest orders that were compared lie within 1 meV per magnetic atom of each other, so in this method the crystal would order only below about 10 K, if at all, unless other pairs of spins couple more strongly.", "Through its 6 F, Sr shares corners with 6 Hg and 6 Ni. Through its 6 F, Hg shares edges with 3 Ni, and corners with 6 Sr. Through its 6 F, Ni shares edges with 3 Hg, and corners with 6 Sr.", "The formation energy is relative to fcc Sr (ferromagnetic in r²SCAN, unlike the real metal; the moments lower that metal by about 8 meV per Sr atom), solid Hg, Ni's fitted energy and F₂'s fitted energy.", "The magnetic order is undecided, since the lowest states are too close to rank with confidence.", "Occupations of the d shells' natural orbitals, out of 1 for each spin, with U = 2.4 eV on Ni: Ni, majority 1.00 × 5 and minority 1.00 × 3, 0.10 × 2.", "The band gap runs from the top of the valence bands at M in the minority spin to the bottom of the conduction bands at Γ in the other. The least direct gap within one spin lies at Γ."]}, "run_times": {"relaxation_and_ground_state": ["The learned potential PET-OMat, first guess at the structure, which DFT may not use (18 atoms): 10 s on 4 vCPUs (AMD EPYC).", "r²SCAN+U single point, 3 runs (18 atoms, spin-polarised): from 14 s (32 k-points, light settings) to 19 s (48 k-points) on 4 vCPUs (Intel Xeon), summing to 50 s.", "r²SCAN+U single point, 6 runs (spin-polarised): from 10 s (36 atoms, 16 k-points, light settings) to 23 s (18 atoms, 196 k-points) on 16 vCPUs (Intel Xeon), summing to 86 s.", "r²SCAN+U relaxation (18 atoms, 48 k-points, spin-polarised, 5 steps): 11 s on 16 vCPUs (Intel Xeon).", "r²SCAN+U single point (18 atoms, 32 k-points, light settings): 18 s on 4 vCPUs (Intel Xeon).", "r²SCAN+U single point with band energies, 2 runs (18 atoms, 196 k-points, spin-polarised): 20 s (bands at 37 k-points) and 23 s (bands at 15 k-points) on 16 vCPUs (Intel Xeon).", "r²SCAN+U single point with band energies (18 atoms, 32 k-points, bands at 13 k-points, spin-polarised): 34 s on 4 vCPUs (Intel Xeon).", "r²SCAN+U+SOC single point with band energies (18 atoms, 32 k-points, bands at 13 k-points): 21 s on 16 vCPUs (Intel Xeon).", "Together these used 50 vCPU-minutes."]}}